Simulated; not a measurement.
{"formula": "CoMnCrO4", "space_group": "P4_122", "property": "phonon spectrum", "method": {"name": "harmonic phonons by finite displacements in r²SCAN+U", "program": "The DFT code for the forces and phonopy 4.13 for the interpolation, with our own scripts for the force constants and sums", "known_error": "In our tests of r²SCAN on magnetic insulators, mostly with a U, the highest optical frequency at Γ, without any longitudinal shift, was typically 1% from the measured one and at worst 35% (17 crystals), and the entropy, which lacks the spins' part, up to 22% too low (4)."}, "notes": ["The force constants are from frozen waves at 8 distinct wavevectors, on a superlattice that is at least 11 Å across.", "Its magnetic state has less symmetry than its space group, as has any distortion that comes with it, which can split modes, and where it makes two kinds of one named point, the softer is listed.", "The LO–TO splitting is from Born charges and ε∞ found by perturbation theory with PBEsol+U, on the crystal as relaxed in PBEsol+U, with a U of 3.32 eV on Co, 2.8 eV on Cr and 3.9 eV on Mn, so the longitudinal modes and the highest frequency are less sure than the rest.", "The sums over the modes are given whether or not the crystal survives to each temperature, and leave out anharmonicity, thermal expansion and the spins' part.", "An instability between the calculated wavevectors could be missed, as could a weak one to a uniform strain.", "The Debye temperature is that of a Debye spectrum with the same mean frequency, and can lie far from the usual one, which rests on the sound waves.", "The dispersion's lines are in the reciprocal axes of the conventional cell, and run from Γ up to the wave that doubles the primitive cell. A point with * is interpolated, which is least sure for the lowest branches, and can make a real mode imaginary. At ζ = 0 the longitudinal modes have their shift for that direction. The moments make some equivalent directions unlike. Each line is only one of those, and its indices don't say which.", "The remaining notes are on the crystal's structure and ground state.", "In our tests on oxides, the gap in r²SCAN with a U missed measured ones by 0.5 eV on average, and was about as often too wide as too narrow.", "r²SCAN+U can choose the wrong magnetic order, or give one to a crystal that really has none."], "values": {"has_imaginary_modes": false, "highest_frequency_cm-1": 682, "optical_frequencies_at_gamma_cm-1": [132, 132, 133, 137, 188, 192, 192, 193, 195, 196, 197, 201, 203, 206, 216, 216, 217, 256, 258, 272, 273, 274, 281, 289, 296, 326, 327, 371, 373, 375, 375, 376, 403, 415, 415, 431, 439, 443, 448, 450, 454, 454, 459, 461, 464, 465, 470, 478, 478, 482, 483, 489, 489, 490, 492, 495, 500, 502, 505, 506, 506, 554, 555, 560, 564, 565, 573, 591, 592, 595, 601, 609, 615, 616, 623, 632, 635, 651, 654, 659, 678], "frequencies_at_zone_boundary_cm-1": {"Z": [76, 77, 78, 79, 135, 135, 164, 166, 166, 168, 185, 186, 203, 205, 208, 209, 211, 212, 229, 232, 232, 234, 235, 236, 307, 309, 321, 321, 340, 343, 344, 344, 371, 372, 410, 415, 415, 424, 425, 430, 432, 435, 447, 448, 456, 460, 467, 467, 471, 473, 476, 476, 480, 481, 482, 486, 495, 496, 497, 497, 520, 521, 525, 525, 534, 534, 563, 563, 579, 585, 588, 591, 605, 609, 609, 610, 619, 619, 645, 646, 668, 670, 674, 674], "X": [87, 91, 110, 113, 144, 149, 152, 157, 183, 184, 191, 195, 196, 200, 212, 215, 215, 219, 223, 225, 231, 237, 270, 273, 277, 278, 313, 320, 333, 337, 341, 344, 346, 350, 395, 404, 418, 435, 437, 437, 440, 444, 448, 450, 456, 458, 458, 460, 465, 473, 473, 476, 479, 480, 489, 489, 491, 491, 503, 505, 519, 524, 541, 542, 545, 547, 557, 571, 575, 583, 586, 588, 597, 599, 602, 612, 621, 624, 639, 649, 665, 669, 673, 674], "R": [94, 95, 96, 98, 140, 142, 142, 143, 176, 176, 195, 197, 203, 203, 206, 207, 216, 217, 251, 251, 272, 273, 275, 277, 278, 279, 283, 284, 287, 289, 356, 359, 359, 361, 412, 414, 426, 429, 434, 435, 439, 441, 445, 449, 453, 456, 457, 458, 467, 471, 475, 475, 481, 483, 487, 488, 493, 493, 501, 501, 525, 530, 532, 534, 535, 537, 565, 566, 577, 587, 591, 591, 599, 602, 604, 605, 620, 621, 636, 639, 671, 671, 681, 682], "M": [128, 131, 133, 134, 135, 135, 137, 137, 194, 194, 195, 198, 200, 200, 201, 203, 254, 255, 256, 258, 268, 268, 271, 276, 278, 283, 284, 286, 292, 292, 294, 295, 369, 372, 373, 373, 430, 435, 436, 447, 447, 450, 452, 455, 458, 460, 461, 465, 467, 468, 469, 474, 475, 479, 482, 485, 493, 495, 497, 502, 543, 550, 551, 561, 563, 568, 569, 570, 570, 573, 574, 577, 596, 598, 599, 616, 627, 630, 636, 638, 651, 655, 657, 660], "A": [134, 134, 136, 138, 140, 141, 143, 143, 190, 192, 197, 197, 198, 199, 199, 200, 221, 225, 239, 239, 273, 273, 277, 278, 281, 282, 287, 288, 304, 304, 323, 323, 357, 358, 372, 372, 426, 429, 445, 445, 448, 449, 453, 455, 457, 460, 463, 467, 467, 468, 470, 470, 473, 474, 481, 482, 495, 496, 504, 505, 542, 543, 555, 558, 564, 565, 567, 568, 575, 575, 576, 579, 589, 590, 599, 602, 632, 634, 644, 648, 654, 654, 659, 661]}, "dispersion_cm-1": {"(ζ, 0, 0)": {"ζ = 0": [0, 0, 0, 132, 133, 133, 137, 188, 192, 193, 194, 195, 196, 197, 201, 206, 207, 216, 216, 217, 256, 258, 272, 273, 274, 281, 289, 296, 326, 327, 373, 374, 375, 376, 381, 403, 415, 415, 432, 439, 447, 448, 450, 454, 454, 459, 461, 464, 465, 470, 478, 478, 482, 483, 489, 489, 491, 493, 495, 500, 505, 506, 506, 554, 555, 558, 560, 564, 565, 573, 592, 592, 595, 601, 609, 616, 623, 632, 633, 651, 654, 655, 673, 678], "ζ = 1/4*": [42, 57, 103, 123, 135, 141, 145, 176, 178, 187, 188, 195, 197, 199, 203, 208, 213, 215, 221, 235, 238, 248, 254, 263, 278, 304, 304, 312, 320, 324, 356, 360, 364, 367, 380, 413, 422, 423, 430, 435, 441, 447, 449, 452, 455, 458, 461, 463, 464, 472, 476, 477, 478, 485, 486, 488, 490, 494, 501, 505, 507, 511, 524, 549, 553, 557, 561, 566, 568, 580, 584, 593, 595, 603, 604, 610, 621, 629, 646, 651, 652, 660, 674, 678], "ζ = 1/2": [87, 91, 110, 113, 144, 149, 152, 157, 183, 184, 191, 195, 196, 200, 212, 215, 215, 219, 223, 225, 231, 237, 270, 273, 277, 278, 313, 320, 333, 337, 341, 344, 346, 350, 395, 404, 418, 435, 437, 437, 440, 444, 448, 450, 456, 458, 458, 460, 465, 473, 473, 476, 479, 480, 489, 489, 491, 491, 503, 505, 519, 524, 541, 542, 545, 547, 557, 571, 575, 583, 586, 588, 597, 599, 602, 612, 621, 624, 639, 649, 665, 669, 673, 674]}, "(ζ, ζ, 0)": {"ζ = 0": [0, 0, 0, 132, 133, 133, 137, 188, 192, 193, 194, 195, 196, 197, 201, 204, 208, 216, 216, 217, 256, 258, 272, 273, 274, 281, 289, 296, 326, 327, 372, 374, 375, 376, 381, 403, 415, 415, 432, 439, 445, 448, 451, 454, 455, 459, 461, 464, 465, 470, 478, 478, 482, 483, 489, 489, 491, 493, 495, 500, 503, 506, 506, 554, 555, 560, 560, 564, 565, 573, 591, 592, 595, 601, 609, 616, 623, 631, 634, 651, 653, 657, 672, 678], "ζ = 1/4*": [77, 79, 135, 137, 138, 141, 141, 163, 168, 187, 193, 194, 197, 199, 207, 208, 211, 228, 229, 232, 236, 238, 274, 276, 281, 284, 306, 313, 315, 323, 342, 343, 364, 366, 370, 414, 420, 428, 430, 432, 439, 447, 452, 455, 457, 459, 460, 463, 465, 472, 474, 476, 479, 483, 485, 487, 489, 495, 501, 502, 522, 524, 532, 553, 555, 560, 563, 564, 575, 579, 582, 587, 594, 596, 611, 612, 618, 639, 643, 645, 653, 656, 665, 674], "ζ = 1/2": [128, 131, 133, 134, 135, 135, 137, 137, 194, 194, 195, 198, 200, 200, 201, 203, 254, 255, 256, 258, 268, 268, 271, 276, 278, 283, 284, 286, 292, 292, 294, 295, 369, 372, 373, 373, 430, 435, 436, 447, 447, 450, 452, 455, 458, 460, 461, 465, 467, 468, 469, 474, 475, 479, 482, 485, 493, 495, 497, 502, 543, 550, 551, 561, 563, 568, 569, 570, 570, 573, 574, 577, 596, 598, 599, 616, 627, 630, 636, 638, 651, 655, 657, 660]}, "(0, 0, ζ)": {"ζ = 0": [0, 0, 0, 132, 133, 133, 137, 188, 192, 192, 193, 195, 197, 197, 203, 206, 206, 216, 216, 217, 256, 258, 272, 273, 273, 282, 289, 296, 326, 327, 371, 373, 375, 375, 383, 403, 415, 415, 433, 440, 444, 448, 450, 454, 454, 459, 461, 464, 465, 470, 478, 478, 482, 483, 489, 490, 491, 493, 495, 500, 502, 505, 506, 554, 555, 556, 560, 564, 565, 576, 591, 592, 595, 601, 609, 615, 616, 632, 635, 651, 654, 659, 673, 678], "ζ = 1/4*": [39, 40, 69, 109, 111, 150, 150, 181, 184, 188, 189, 192, 199, 202, 203, 206, 208, 213, 219, 221, 223, 252, 254, 258, 292, 300, 312, 315, 323, 328, 363, 365, 367, 379, 390, 406, 419, 421, 430, 437, 439, 441, 447, 450, 455, 461, 462, 466, 468, 470, 477, 479, 481, 481, 485, 487, 493, 495, 496, 499, 508, 511, 516, 539, 543, 551, 559, 566, 572, 582, 589, 594, 598, 604, 611, 614, 615, 624, 647, 650, 654, 666, 673, 678], "ζ = 1/2": [76, 77, 78, 79, 135, 135, 164, 166, 166, 168, 185, 186, 203, 205, 208, 209, 211, 212, 229, 232, 232, 234, 235, 236, 307, 309, 321, 321, 340, 343, 344, 344, 371, 372, 410, 415, 415, 424, 425, 430, 432, 435, 447, 448, 456, 460, 467, 467, 471, 473, 476, 476, 480, 481, 482, 486, 495, 496, 497, 497, 520, 521, 525, 525, 534, 534, 563, 563, 579, 585, 588, 591, 605, 609, 609, 610, 619, 619, 645, 646, 668, 670, 674, 674]}}, "density_of_states": {"bin_width_cm-1": 40, "percent_of_modes": [0, 1, 3, 5, 6, 9, 6, 5, 5, 3, 6, 15, 9, 6, 9, 6, 7, 0]}, "mean_frequency_cm-1": 404, "mean_frequency_by_element_cm-1": {"Co": 334, "Mn": 216, "Cr": 319, "O": 490}, "debye_temperature_of_the_mean_frequency_K": 775, "widest_gap_cm-1": 0, "zero_point_energy_meV_per_atom": 75.2, "vibrational_free_energy_meV_per_atom": {"50 K": 75, "100 K": 74, "200 K": 69, "298 K": 56, "600 K": -16, "1000 K": -165}, "vibrational_entropy_J_per_K_mol_atoms": {"50 K": 0.5, "100 K": 2.6, "200 K": 8.8, "298 K": 15.1, "600 K": 29.7, "1000 K": 41.7}, "isochoric_heat_capacity_J_per_K_mol_atoms": {"50 K": 1.4, "100 K": 5.3, "200 K": 13.2, "298 K": 18.0, "600 K": 22.8, "1000 K": 24.1}, "isochoric_specific_heat_at_298_K_J_per_g_K": 0.548, "mean_on_site_force_constant_N_per_m": {"Co": 454, "Mn": 185, "Cr": 365, "O": 242}, "rms_displacement_along_one_axis_at_298_K_Å": {"Co": 0.055, "Mn": 0.071, "Cr": 0.059, "O": 0.069}, "rms_displacement_along_one_axis_at_0_K_Å": {"Co": 0.033, "Mn": 0.041, "Cr": 0.036, "O": 0.05}, "rms_displacement_by_axis_at_298_K_Å": {"Co": {"c": 0.055, "perpendicular to c": 0.055}, "Mn": {"c": 0.072, "perpendicular to c": 0.071}, "Cr": {"c": 0.059, "perpendicular to c": 0.059}, "O": {"c": 0.069, "perpendicular to c": 0.069}}}, "structure": {"cell": {"a": 5.887, "c": 8.315}, "sites": [["Co", "4a", 0, 0.2453, 0], ["Mn", "4c", 0.2483, 0.2483, 0.375], ["Cr", "4b", 0.5, 0.2461, 0], ["O", "8d", 0.0268, 0.2435, 0.7681], ["O", "8d", 0.2433, 0.4674, 0.9888]], "relaxed_in": "r²SCAN+U (U = 2.3 eV on Co, 1.7 eV on Mn and 1 eV on Cr)", "starting_structure": "a calculated one from the Open Quantum Materials Database"}, "ground_state": {"method": "r²SCAN+U", "program": "dft", "energy_above_hull_meV_per_atom": 73, "magnetic_order": "antiferromagnetic"}, "notes_on_the_results": {"notes": ["The optical frequencies at Γ are without the shift of the longitudinal modes, which takes none above the highest.", "The zone's boundary is listed only where a wave doubles the cell. The softest mode there has 27% of its kinetic energy on Mn, 27% on O, 24% on Co and 22% on Cr, and moves the atoms mostly perpendicular to c. Mn moves furthest.", "The spectrum has no gap wider than 6 cm⁻¹.", "The forces are those of its calculated antiferromagnetic order at 0 K."]}, "run_times": {"this_property": ["r²SCAN+U single point, 387 runs (spin-polarised): from 2.2 min (28 atoms, 96 k-points) to 47 min (56 atoms, 48 k-points) on 16 vCPUs, summing to 88 h.", "PBEsol+U single point (28 atoms, 36 k-points, spin-polarised): 25 s on 4 vCPUs (AMD EPYC).", "PBEsol+U single point (28 atoms, 150 k-points, spin-polarised): 26 s on 16 vCPUs (AMD EPYC).", "PBEsol+U relaxation (28 atoms, 36 k-points, spin-polarised, 5 steps): 15 s on 16 vCPUs (AMD EPYC).", "PBEsol+U single point with band energies, 3 runs (28 atoms, 150 k-points, spin-polarised): from 26 s (bands at 10 k-points) to 87 s (bands at 97 k-points) on 16 vCPUs, summing to 3.0 min.", "PBEsol+U DFPT permittivity and Born charges with their ground state (28 atoms, 60 k-points, further k-points of its own for the field's response, spin-polarised): 82 s on 16 vCPUs (AMD EPYC).", "phonopy, phonon spectrum and thermal properties from given force constants (28 atoms): 23 s on 4 vCPUs (Intel Xeon).", "phonopy, phonon density of states from given force constants (28 atoms): 7 s on 4 vCPUs (Intel Xeon).", "phonopy, phonon dispersion from given force constants (28 atoms): 3 s on 4 vCPUs (Intel Xeon).", "Together these used 1408 vCPU-hours."]}}